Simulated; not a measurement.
{"formula": "K2Br3F6", "space_group": "C2/c", "property": "relaxed structure and formation energy", "method": {"name": "r²SCAN", "program": "dft", "known_error": "On oxides and halides in our tests, it missed measured formation enthalpies by 0.07 eV per atom and volumes by 1% on average. Its competing phases and elements may have used any of our builds. Put on one zero, their energies agreed within 0.13 meV per atom in nine of ten, but about one magnetic run in fifty ended in another state."}, "notes": ["The hull is built from a list of measured and predicted phases of these elements, in the same method. Most of those were relaxed by a learned potential and then loosely by DFT, which in a few left the potential's cell as it was.", "The states at the Fermi level are averaged over about 0.1 eV.", "A label such as Br1 counts that element's sites, in the structure's order.", "The formation energy is relative to bcc K, solid Br₂ and F₂ molecules.", "Our list of phases has no other structure of this formula, so none was compared."], "caution": "Some of these results are doubtful; see the notes after them.", "structure": {"cell": {"a": 9.563, "b": 7.99, "c": 13.88, "beta": 106.09}, "sites": [["K", "8f", 0.0361, 0.2505, 0.4881], ["Br", "4e", 0, 0.5402, 0.25], ["Br", "8f", 0.1683, 0.0528, 0.2571], ["F", "8f", 0.0487, 0.4619, 0.895], ["F", "8f", 0.1113, -0.0037, 0.1159], ["F", "8f", 0.2211, 0.1126, 0.3976]], "relaxed_in": "r²SCAN", "before_relaxation": {"source": "a calculated one from the Alexandria database", "space_group": "C2/c", "cell": {"a": 9.736, "b": 7.794, "c": 14.232, "beta": 104.76}, "sites": [["K", "8f", 0.043, 0.2485, 0.4945], ["Br", "4e", 0, 0.5381, 0.25], ["Br", "8f", 0.1691, 0.0491, 0.2589], ["F", "8f", 0.0499, 0.4642, 0.8922], ["F", "8f", 0.1158, 0.0108, 0.1181], ["F", "8f", 0.2197, 0.0904, 0.3993]]}}, "values": {"formation_energy_eV_per_atom": -1.569, "energy_above_hull_meV_per_atom": 63, "cohesive_energy_eV_per_atom": 2.57, "band_gap_eV": 0.0, "states_at_fermi_level_per_eV_per_atom": 0.18, "unenhanced_sommerfeld_coefficient_mJ_per_K2_per_mol_of_atoms": 0.42, "density_g_per_cm3": 2.82, "volume_Å3_per_atom": 23.16, "magnetic_order": "none", "list_of_orders": [{"order": "no moments", "energy_meV_per_magnetic_atom": 0}, {"order": "parallel spins", "energy_meV_per_magnetic_atom": 2.1}], "dimensions_of_bonding": 3, "is_polar": false, "nearest_neighbours_Å": {"Br–F": 1.93, "K–F": 2.62}, "neighbours": {"K": "6 F (2 at 2.62, 3 at 2.66 and 1 at 2.67 Å)", "Br1": "2 F at 1.94 Å (179° apart)", "Br2": "2 F at 1.93 and 1.94 Å (179° apart)", "F1": "1 Br at 1.94 Å and 2 K at 2.62 and 2.66 Å", "F2": "1 Br at 1.94 Å and 2 K at 2.62 and 2.66 Å", "F3": "1 Br at 1.93 Å and 2 K at 2.66 and 2.67 Å"}, "lowest_mixture_of_other_formulas": [{"formula": "KBrF4", "space_group": "I4/mcm", "share_of_atoms": 0.545, "formation_energy_eV_per_atom": -1.744, "structure_is_from": "the Materials Project"}, {"formula": "KBrF2", "space_group": "R-3m", "share_of_atoms": 0.364, "formation_energy_eV_per_atom": -1.873, "structure_is_from": "OQMD"}, {"formula": "Br2", "share_of_atoms": 0.091}], "energy_above_that_mixture_meV_per_atom": 63}, "notes_on_the_results": {"notes": ["DFT reaches this structure both by itself and after a learned potential has taken the relaxation's first steps. No distortion of lower symmetry was looked for, except any that an order of spins or orbitals brings, so the crystal may be unstable against one.", "This is the lowest state found from eight collinear starts. The list's distances and energies, per Br, are from rougher runs with fewer k-points, on the structure relaxed from parallel spins.", "Its Fermi level lies about 0.3 eV below a gap of about 2.3 eV, with 2 holes between them for every 22 atoms.", "In our runs, under 1% of the halogen-rich crystals that began from a measured structure were metals without moments. So the real crystal may distort, split its valences or take moments, and have a gap, though HSE06 seldom opened one in such a metal's own structure."]}, "run_times": {"relaxation_and_ground_state": ["The learned potential PET-MAD, first guess at the structure, which DFT may not use (22 atoms): 16 s on 4 vCPUs (AMD EPYC).", "r²SCAN single point, 32 runs: from 7 s (22 atoms, 48 k-points, light settings) to 85 s (22 atoms, 180 k-points, spin-polarised) on 16 vCPUs (Intel Xeon), summing to 13 min.", "r²SCAN single point, 2 runs (22 atoms, light settings): 19 s (24 k-points) and 25 s (42 k-points) on 4 vCPUs (Intel Xeon).", "r²SCAN relaxation, 9 runs (22 atoms): from 11 s (75 k-points, 4 steps) to 66 s (180 k-points, 8 steps) on 16 vCPUs (Intel Xeon), summing to 5.4 min.", "r²SCAN single point with band energies (22 atoms, 120 k-points, bands at 164 k-points): 58 s on 16 vCPUs (Intel Xeon).", "Together these used 5.3 vCPU-hours."]}}